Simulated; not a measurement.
{"formula": "BaMnO3", "space_group": "P6_3/mmc", "property": "the optical frequencies, with the atoms that move in each", "method": {"name": "lattice dynamics at Γ, starting from the crystal as relaxed in PBE0", "program": "our DFT code", "as_run": ["Our DFT code calculated the vibrations at Γ by perturbation theory in PBE0, for the relaxed crystal, in its magnetic order and averaged over that order's domains. The force constants come from a coarser k-mesh than usual, on which soft polar vibrations come out too soft."], "in_general": "The harmonic frequencies at the zone centre of the primitive cell are calculated in the ground state's own method and magnetic order, for a metal or an insulator. They leave out the longitudinal shift, anharmonicity and the rest of the zone, so they can't show that a crystal is stable. Against 15 or more crystals' measurements, r²SCAN's and HSE06's highest frequency was typically 2 or 3% off, more if soft. Our DFT code gives the force constants, or VASP the forces on displaced atoms, from which our own scripts take them. The scripts impose the crystal's symmetry and the acoustic sum rule, and find the modes."}, "notes": ["Our DFT code calculated the vibrations at Γ by perturbation theory in PBE0, for the relaxed crystal, in its magnetic order and averaged over that order's domains. The force constants come from a coarser k-mesh than usual, on which soft polar vibrations come out too soft."], "caution": "Some of these results are doubtful; see the notes after them.", "structure": {"cell": {"a": 5.709, "c": 4.822}, "sites": [["Ba", "2c", "1/3", "2/3", 0.25], ["Mn", "2a", 0, 0, 0], ["O", "6h", 0.8529, 0.7058, 0.25]], "relaxed_in": "PBE0", "starting_structure": "a calculated one from the Materials Project"}, "values": {"lowest_optical_vibration_at_Γ_in_cm⁻¹": null, "highest_vibration_at_Γ_without_the_longitudinal_shift_in_cm⁻¹": null}, "notes_on_the_results": {"notes": ["This tool's values are printed only as calculated, and are too unsure to count as results. It has a soft vibration that may be polar, which may need a finer k-mesh than is used for a cell of this size.", "Optical vibrations at Γ in cm⁻¹, each with the element that has the largest share of its kinetic energy: 22i (43% Ba), 66 (100% Ba), 111 (×2, 100% Ba), 129 (100% O), 129 (×2, 43% Ba), 255 (×2, 99% Mn), 268 (100% O), 347 (×2, 100% O), 372 (51% O), 400 (×2, 99% O), 410 (×2, 90% O), 427 (×2, 100% O), 470 (63% Mn), 552 (×2, 100% O), 580 (100% O), 623 (×2, 60% O), 664 (63% O), 689 (100% O). In a polar crystal these are the transverse frequencies.", "The lowest frequency is too near zero to tell whether the crystal would distort, since for such a vibration a real one under 59 cm⁻¹ can't be told from an imaginary one.", "With an imaginary vibration, no element's frequency in step with its copies is given, nor the root mean square of all."]}, "run_times": {"this_calculation": ["Our DFT code, PBE0 DFPT Γ-point phonons with their ground state (20 atoms, 18 k-points, spin-polarised): 34 min on 32 vCPUs (AMD EPYC)."]}}